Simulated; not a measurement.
{"formula": "CaHfSiO5", "space_group": "C2/c", "property": "point defect", "of": {"defect": "O vacancy", "site": ["O", "4e", 0, 0.0867, 0.25]}, "method": {"name": "DD-RSH-CAM supercell at one k-point, with the atoms held where r²SCAN left them after a search in PBEsol, and corrected for its size", "program": "VASP 6.6.1, with our DFT code for the band gap and the permittivities, and pydefect 0.10.1 for the correction", "known_error": "Seven anion vacancies' levels were 0.2 eV from measured ones on average."}, "notes": ["The remaining notes are on the crystal's structure and ground state.", "The gap in r²SCAN is typically 20 to 30% too narrow, by our tests."], "caution": "Some of these results are doubtful; see the notes after them.", "structure": {"cell": {"a": 6.738, "b": 8.904, "c": 7.367, "beta": 113.47}, "sites": [["Ca", "4e", 0, 0.3342, 0.25], ["Hf", "4a", 0, 0, 0], ["Si", "4e", 0, 0.6795, 0.25], ["O", "4e", 0, 0.0867, 0.25], ["O", "8f", 0.1064, 0.2141, 0.6302], ["O", "8f", 0.1753, 0.4345, 0.907]], "relaxed_in": "r²SCAN", "starting_structure": "a calculated one from the Alexandria database"}, "values": {"host_band_gap_eV": 8.51, "stable_charges": null, "transition_levels": [{"charges": "+2/+1", "above_valence_band_eV": 5.37, "below_conduction_band_eV": 3.14}, {"charges": "+1/0", "above_valence_band_eV": 6.43, "below_conduction_band_eV": 2.08}, {"charges": "0/-1", "above_valence_band_eV": 7.51, "below_conduction_band_eV": 0.99}]}, "ground_state": {"method": "r²SCAN", "program": "our DFT code", "energy_above_hull_meV_per_atom": 7, "magnetic_order": "none"}, "notes_on_the_results": {"notes": ["Charges from +2 to −4 were calculated, in a supercell of 80 atoms whose images lie 10.3 Å apart. There, at one mean-value k-point, away from Γ, VASP relaxed 18 defect structures with PBEsol, and then, with r²SCAN, the best at each charge that the defect held. A relaxation stops, often at its first step in the second functional, once it is predicted to gain under 4 meV more in the first or 8 meV in the second, and that gain is counted. One that runs out of steps may have up to 50 meV left. The size correction (after Kumagai and Oba) uses a static permittivity taken as 10 to 185 by axis. In our DFT code's perturbation theory with r²SCAN a polar vibration is too near zero in frequency to fix the permittivity, and that vibration is taken as real and very soft. Of three sites it is on the one that is lowest at a charge of +2, by 0.02 and 0.58 eV in PBEsol. Its other charges were started only there, and on another site its levels may differ.", "VASP then ran DD-RSH-CAM on seven of the defect's structures and on the perfect cell, with the atoms held. Those are the states that were stable in r²SCAN or might become so, and the hybrid hasn't tested any other charge. The valence-band top is the perfect cell's highest level, moved by r²SCAN's step from its k-point to the true top, and the gap of 8.5 eV is DD-RSH-CAM's by our DFT code. These values leave out spin–orbit coupling, which narrows the ground state's gap by 0.03 eV. DD-RSH-CAM's share of exact exchange falls from 100% at short range to 30% at long range, which is the inverse of the crystal's electronic permittivity, and is half way between at 0.3 Å. Where a band edge is made of d levels whose shell isn't full, DD-RSH-CAM's gap can be far too wide: by 1 to 3 eV in the monoxides from MnO to NiO (Liu et al., 2020, J. Phys.: Condens. Matter 32, 015502). In our tests it is 0.7 eV too wide in TiO₂, whose shell is empty, and in LiCoO₂, whose cobalt has no moment, it is 6.5 eV where HSE06 gives 4.2.", "The study in r²SCAN has these doubts. A charge more negative than −2 would be unusual for this defect, and isn't counted. Whether a charge more negative than −2 is stable isn't known, since that turns on an energy that this method can't give. The hybrid ran only on its structures, so a level beside a charge of −3 isn't settled here either.", "At a charge of −2 it was run only without spin, between two states that have spin. So a lower state there may have been missed, and the level that skips it isn't settled.", "As the Fermi level rises through the gap, the defect's charge seems to go from +2 to +1, then 0, then −1, then −3, then −4. (+2/+1) lies 5.37 eV above the valence-band top and 3.14 eV below the conduction-band bottom. (+1/0) lies 6.43 eV above the valence-band top and 2.08 eV below the conduction-band bottom. (0/−1) lies 7.51 eV above the valence-band top and 0.99 eV below the conduction-band bottom. (−1/−3) isn't settled, and came out 7.77 eV above the valence-band top and 0.73 eV below the conduction-band bottom. It takes more than one electron at once, but there the charge −2 lies 0.05 eV higher, so near that a negative U isn't shown. (−3/−4) isn't settled, and came out 7.92 eV above the valence-band top and 0.59 eV below the conduction-band bottom.", "Counting from the valence-band top, the study from r²SCAN's energies, in HSE06's gap of 6.7 eV, has (+2/+1) at 4.01 eV; (+1/0) at 5.14 eV; (0/−1) at 6.05 eV; (−1/−2) at 6.13 eV; (−2/−3) at 6.27 eV; (−3/−4) at 6.44 eV. That puts (+2/+1) 2.70 eV, (+1/0) 1.57 eV, (0/−1) 0.66 eV, (−1/−2) 0.58 eV, (−2/−3) 0.44 eV and (−3/−4) 0.27 eV below HSE06's conduction-band bottom. Not all of that study's levels are settled.", "At a charge of +2, its 2 nearest Hf (at first 2.00 Å away) move about 0.3 Å outwards, and its nearest Ca (at first 2.20 Å away) moves about 0.1 Å outwards. At a charge of +1, with one unpaired electron and 62% of the atoms' spin on two Hf, its 2 nearest Hf (at first 2.00 Å away) move about 0.05 Å outwards, and its nearest Ca (at first 2.20 Å away) moves about 0.05 Å inwards. At a charge of 0, its 2 nearest Hf (at first 2.00 Å away) move about 0.1 Å inwards, and its nearest Ca (at first 2.20 Å away) moves about 0.05 Å inwards. At a charge of −1, with one unpaired electron and 87% of the atoms' spin on two Hf, its 2 nearest Hf (at first 2.00 Å away) move about 0.2 Å inwards, and its nearest Ca (at first 2.20 Å away) moves by under 0.05 Å on average. At a charge of −3, with one unpaired electron and 73% of the atoms' spin on two Hf, its 2 nearest Hf (at first 2.00 Å away) move about 0.15 Å inwards, and its nearest Ca (at first 2.20 Å away) moves about 0.15 Å inwards.", "At a charge of +1, DD-RSH-CAM leaves a force of 1.0 eV/Å, net of any in the perfect cell, on an atom, so that state might gain up to some tenths of an eV by relaxing.", "At a charge of −3 or −4 the defect has more electrons than its kind usually holds. The extra electrons may be trapped on the host's atoms beside it, and no run shows whether they would be lower if trapped far away."]}, "run_times": {"this_property": ["Our DFT code, r²SCAN DFPT permittivity and Born charges with their ground state (16 atoms, 48 k-points, further k-points of its own for the field's response): 16 s on 16 vCPUs (AMD EPYC).", "Our DFT code, RPA@r²SCAN dielectric matrix at one q-point with its ground state (16 atoms, 3 k-points, 846 empty bands, 150 eV screening cutoff): 18 s on 16 vCPUs (Intel Xeon).", "Our DFT code, DD-RSH-CAM single point (16 atoms, 30 k-points): 38 s on 16 vCPUs (Intel Xeon).", "Our DFT code, DD-RSH-CAM's screened stand-in single point with band energies (16 atoms, 30 k-points, bands at 4 k-points): 1.7 min on 16 vCPUs (Intel Xeon).", "Our DFT code, r²SCAN single point (16 atoms, 48 k-points): 9 s on 4 vCPUs (AMD EPYC).", "Our DFT code, HSE06 single point with band energies (16 atoms, 30 k-points, bands at 4 k-points): 71 s on 16 vCPUs (AMD EPYC).", "Our DFT code, r²SCAN single point with band energies (16 atoms, 96 k-points, bands at 4 k-points): 23 s on 4 vCPUs (Intel Xeon).", "Our DFT code, r²SCAN DFPT Γ-point phonons, permittivity and Born charges with their ground state (16 atoms, 48 k-points, further k-points of its own for the field's response): 32 s on 16 vCPUs (AMD EPYC).", "pydefect, finite-size charge corrections, 28 runs: 2 to 5 s each on 4 vCPUs, summing to 82 s.", "Its runs, timed or not, include those on the perfect crystal, and the semilocal search for the defect's structures."]}}